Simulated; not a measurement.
{"material": "amorphous MgZrO₃ on 4H-SiC", "family": "amorphous insulators on GaN and silicon carbide", "design": {"channel": "4H-SiC", "host": "Mg", "guest": "Zr", "share": 0.5, "nitrogen": 0}, "what": "one periodic stack of amorphous MgZrO₃ and 4H-SiC(0001), with two interfaces", "formula": "Mg21Zr21C120H24O75Si120", "method": "Quenched from the melt with the learned potential PET-MAD, and partly relaxed in r²SCAN with the channel's inner planes held. The barriers use this stack's line-up, HSE06 edges for the channel, and dielectric-dependent PBE0 edges for the vibrating glass. The channel is two mirrored halves, whose backs are capped with hydrogen and face each other across a gap.", "check_against_measurements": {"summary": "Barriers for holes were compared with 18 photoemission values from three groups, mostly of simple oxides on GaN. A change of insulator within one group's values was 0.63 eV off, against 1.03 eV for predicting no change, but among the metal oxides alone it was hardly better than predicting no change. Barriers for electrons failed the same check (1.6 eV off, no better than no change), and oxynitrides, the interface's own dipole and the other properties are unchecked.", "properties": {"barrier for holes": {"bar": "missed, with an error in a change of 0.63 eV, where 0.5 was allowed and predicting no change gives 1.03", "least_change_taken_as_resolved": "0.65 eV"}}, "failed": {"barrier for electrons": "an error in a change of 1.63 eV, against a bar of 0.50 and 1.60 for predicting no change"}}, "caveats": ["The hybrid's gaps of these glasses can miss those of real films by about 2 eV either way. Silica's is 9.9 eV against a measured 8.9 (Afanas'ev and Stesmans, 2000), and MgO's barriers on GaN are 2.3 eV for holes and 0.1 for electrons, against a measured 1.2 and 2.8 (Supardan and colleagues, 2019)."], "caution": "Some of these results are doubtful; see the notes after them.", "quench_ps": 14.1, "barriers_ev": {"electrons": 0.443, "holes": 2.383}, "r2scan_gap_at_one_k_point_ev": 2.774, "largest_force_left_ev_angstrom": 0.012, "structure_from_learned_potential": {"lattice_angstrom": [[9.228, 5.328, 0.0], [-9.228, 5.328, 0.0], [0.0, 0.0, 45.727]], "sites_fractional": [["Si", 0.9969, 0.5052, 0.6014], ["Si", 0.1659, 0.835, 0.5999], ["Si", 0.0008, 0.0037, 0.5997], ["Si", 0.1698, 0.3372, 0.6007], ["Si", 0.3334, 0.6693, 0.599], ["Si", 0.333, 0.1673, 0.6003], ["Si", 0.5008, 0.5015, 0.5987], ["Si", 0.6665, 0.8366, 0.5989], ["Si", 0.5039, 0.0042, 0.5995], ["Si", 0.6679, 0.3338, 0.5986], ["Si", 0.8322, 0.6757, 0.5985], ["Si", 0.8342, 0.1676, 0.5993], ["C", 0.1651, 0.6683, 0.5864], ["C", 0.3343, 0.0015, 0.5864], ["C", 0.1679, 0.1696, 0.5864], ["C", 0.3338, 0.502, 0.5854], ["C", 0.4998, 0.8365, 0.5857], ["C", 0.4996, 0.333, 0.586], ["C", 0.6647, 0.6692, 0.585], ["C", 0.8351, 0.0025, 0.5853], ["C", 0.6688, 0.1684, 0.585], ["C", 0.8321, 0.5048, 0.586], ["C", 0.0024, 0.8383, 0.5854], ["C", 0.0016, 0.338, 0.5875], ["Si", 0.166, 0.6667, 0.5447], ["Si", 0.3334, 0.0002, 0.5446], ["Si", 0.1669, 0.1672, 0.5447], ["Si", 0.3331, 0.5001, 0.5443], ["Si", 0.4999, 0.834, 0.5443], ["Si", 0.4996, 0.3329, 0.5444], ["Si", 0.6662, 0.667, 0.544], ["Si", 0.8338, 0.0005, 0.5442], ["Si", 0.6669, 0.1666, 0.544], ["Si", 0.8333, 0.5009, 0.5445], ["Si", 0.0007, 0.8344, 0.5442], ["Si", 0.0005, 0.3345, 0.5451], ["C", 0.1667, 0.5, 0.5306], ["C", 0.3333, 0.8333, 0.5306], ["C", 0.1667, 1.0, 0.5306], ["C", 0.3333, 0.3333, 0.5306], ["C", 0.5, 0.6667, 0.5306], ["C", 0.5, 0.1667, 0.5306], ["C", 0.6667, 0.5, 0.5306], ["C", 0.8333, 0.8333, 0.5306], ["C", 0.6667, 1.0, 0.5306], ["C", 0.8333, 0.3333, 0.5306], ["C", 0.0, 0.6667, 0.5306], ["C", 0.0, 0.1667, 0.5306], ["Si", 0.1667, 0.5, 0.4892], ["Si", 0.3333, 0.8333, 0.4892], ["Si", 0.1667, 1.0, 0.4892], ["Si", 0.3333, 0.3333, 0.4892], ["Si", 0.5, 0.6667, 0.4892], ["Si", 0.5, 0.1667, 0.4892], ["Si", 0.6667, 0.5, 0.4892], ["Si", 0.8333, 0.8333, 0.4892], ["Si", 0.6667, 1.0, 0.4892], ["Si", 0.8333, 0.3333, 0.4892], ["Si", 0.0, 0.6667, 0.4892], ["Si", 0.0, 0.1667, 0.4892], ["C", 0.1667, 0.6667, 0.4754], ["C", 0.3333, 0.0, 0.4754], ["C", 0.1667, 0.1667, 0.4754], ["C", 0.3333, 0.5, 0.4754], ["C", 0.5, 0.8333, 0.4754], ["C", 0.5, 0.3333, 0.4754], ["C", 0.6667, 0.6667, 0.4754], ["C", 0.8333, 0.0, 0.4754], ["C", 0.6667, 0.1667, 0.4754], ["C", 0.8333, 0.5, 0.4754], ["C", 0.0, 0.8333, 0.4754], ["C", 0.0, 0.3333, 0.4754], ["Si", 0.1667, 0.6667, 0.4341], ["Si", 0.3333, 0.0, 0.4341], ["Si", 0.1667, 0.1667, 0.4341], ["Si", 0.3333, 0.5, 0.4341], ["Si", 0.5, 0.8333, 0.4341], ["Si", 0.5, 0.3333, 0.4341], ["Si", 0.6667, 0.6667, 0.4341], ["Si", 0.8333, 0.0, 0.4341], ["Si", 0.6667, 0.1667, 0.4341], ["Si", 0.8333, 0.5, 0.4341], ["Si", 0.0, 0.8333, 0.4341], ["Si", 0.0, 0.3333, 0.4341], ["C", 1.0, 0.5, 0.4205], ["C", 0.1667, 0.8333, 0.4205], ["C", 0.0, 0.0, 0.4205], ["C", 0.1667, 0.3333, 0.4205], ["C", 0.3333, 0.6667, 0.4205], ["C", 0.3333, 0.1667, 0.4205], ["C", 0.5, 0.5, 0.4205], ["C", 0.6667, 0.8333, 0.4205], ["C", 0.5, 1.0, 0.4205], ["C", 0.6667, 0.3333, 0.4205], ["C", 0.8333, 0.6667, 0.4205], ["C", 0.8333, 0.1667, 0.4205], ["Si", 1.0, 0.5, 0.379], ["Si", 0.1667, 0.8333, 0.379], ["Si", 0.0, 0.0, 0.379], ["Si", 0.1667, 0.3333, 0.379], ["Si", 0.3333, 0.6667, 0.379], ["Si", 0.3333, 0.1667, 0.379], ["Si", 0.5, 0.5, 0.379], ["Si", 0.6667, 0.8333, 0.379], ["Si", 0.5, 1.0, 0.379], ["Si", 0.6667, 0.3333, 0.379], ["Si", 0.8333, 0.6667, 0.379], ["Si", 0.8333, 0.1667, 0.379], ["C", 0.1667, 0.6667, 0.3653], ["C", 0.3333, 0.0, 0.3653], ["C", 0.1667, 0.1667, 0.3653], ["C", 0.3333, 0.5, 0.3653], ["C", 0.5, 0.8333, 0.3653], ["C", 0.5, 0.3333, 0.3653], ["C", 0.6667, 0.6667, 0.3653], ["C", 0.8333, 0.0, 0.3653], ["C", 0.6667, 0.1667, 0.3653], ["C", 0.8333, 0.5, 0.3653], ["C", 0.0, 0.8333, 0.3653], ["C", 0.0, 0.3333, 0.3653], ["H", 0.1667, 0.6667, 0.3419], ["H", 0.3333, 0.0, 0.3419], ["H", 0.1667, 0.1667, 0.3419], ["H", 0.3333, 0.5, 0.3419], ["H", 0.5, 0.8333, 0.3419], ["H", 0.5, 0.3333, 0.3419], ["H", 0.6667, 0.6667, 0.3419], ["H", 0.8333, 0.0, 0.3419], ["H", 0.6667, 0.1667, 0.3419], ["H", 0.8333, 0.5, 0.3419], ["H", 0.0, 0.8333, 0.3419], ["H", 0.0, 0.3333, 0.3419], ["Si", 0.9972, 0.4994, 0.0004], ["Si", 0.1661, 0.8363, 0.999], ["Si", 0.0002, 0.9996, 0.0003], ["Si", 0.1672, 0.3345, 0.0002], ["Si", 0.3325, 0.6668, 0.9985], ["Si", 0.3335, 0.1661, 0.9991], ["Si", 0.497, 0.5003, 0.9985], ["Si", 0.6619, 0.8333, 0.9987], ["Si", 0.495, 0.998, 0.0022], ["Si", 0.6645, 0.333, 0.0014], ["Si", 0.8319, 0.6669, 0.0006], ["Si", 0.8343, 0.1647, 0.0018], ["C", 0.1657, 0.6678, 0.0124], ["C", 0.3306, 0.0004, 0.0143], ["C", 0.1667, 0.167, 0.0133], ["C", 0.3319, 0.5006, 0.0135], ["C", 0.4978, 0.8322, 0.0138], ["C", 0.4978, 0.3337, 0.0133], ["C", 0.6646, 0.6675, 0.0128], ["C", 0.8315, 0.9967, 0.0136], ["C", 0.666, 0.1655, 0.0142], ["C", 0.8316, 0.5005, 0.0143], ["C", 0.9989, 0.833, 0.0136], ["C", 0.0, 0.3335, 0.014], ["Si", 0.1668, 0.6671, 0.0544], ["Si", 0.3324, 1.0, 0.0553], ["Si", 0.167, 0.1669, 0.0549], ["Si", 0.3332, 0.5002, 0.0547], ["Si", 0.4995, 0.8325, 0.0551], ["Si", 0.4991, 0.3335, 0.0548], ["Si", 0.6661, 0.6669, 0.0546], ["Si", 0.8328, 0.9988, 0.0551], ["Si", 0.6665, 0.1665, 0.0555], ["Si", 0.8331, 0.5004, 0.0554], ["Si", 1.0, 0.8333, 0.055], ["Si", 0.0005, 0.3337, 0.0553], ["C", 0.1667, 0.5, 0.0687], ["C", 0.3333, 0.8333, 0.0687], ["C", 0.1667, 1.0, 0.0687], ["C", 0.3333, 0.3333, 0.0687], ["C", 0.5, 0.6667, 0.0687], ["C", 0.5, 0.1667, 0.0687], ["C", 0.6667, 0.5, 0.0687], ["C", 0.8333, 0.8333, 0.0687], ["C", 0.6667, 1.0, 0.0687], ["C", 0.8333, 0.3333, 0.0687], ["C", 0.0, 0.6667, 0.0687], ["C", 0.0, 0.1667, 0.0687], ["Si", 0.1667, 0.5, 0.1101], ["Si", 0.3333, 0.8333, 0.1101], ["Si", 0.1667, 1.0, 0.1101], ["Si", 0.3333, 0.3333, 0.1101], ["Si", 0.5, 0.6667, 0.1101], ["Si", 0.5, 0.1667, 0.1101], ["Si", 0.6667, 0.5, 0.1101], ["Si", 0.8333, 0.8333, 0.1101], ["Si", 0.6667, 1.0, 0.1101], ["Si", 0.8333, 0.3333, 0.1101], ["Si", 0.0, 0.6667, 0.1101], ["Si", 0.0, 0.1667, 0.1101], ["C", 0.1667, 0.6667, 0.1239], ["C", 0.3333, 0.0, 0.1239], ["C", 0.1667, 0.1667, 0.1239], ["C", 0.3333, 0.5, 0.1239], ["C", 0.5, 0.8333, 0.1239], ["C", 0.5, 0.3333, 0.1239], ["C", 0.6667, 0.6667, 0.1239], ["C", 0.8333, 0.0, 0.1239], ["C", 0.6667, 0.1667, 0.1239], ["C", 0.8333, 0.5, 0.1239], ["C", 0.0, 0.8333, 0.1239], ["C", 0.0, 0.3333, 0.1239], ["Si", 0.1667, 0.6667, 0.1652], ["Si", 0.3333, 0.0, 0.1652], ["Si", 0.1667, 0.1667, 0.1652], ["Si", 0.3333, 0.5, 0.1652], ["Si", 0.5, 0.8333, 0.1652], ["Si", 0.5, 0.3333, 0.1652], ["Si", 0.6667, 0.6667, 0.1652], ["Si", 0.8333, 0.0, 0.1652], ["Si", 0.6667, 0.1667, 0.1652], ["Si", 0.8333, 0.5, 0.1652], ["Si", 0.0, 0.8333, 0.1652], ["Si", 0.0, 0.3333, 0.1652], ["C", 1.0, 0.5, 0.1788], ["C", 0.1667, 0.8333, 0.1788], ["C", 0.0, 0.0, 0.1788], ["C", 0.1667, 0.3333, 0.1788], ["C", 0.3333, 0.6667, 0.1788], ["C", 0.3333, 0.1667, 0.1788], ["C", 0.5, 0.5, 0.1788], ["C", 0.6667, 0.8333, 0.1788], ["C", 0.5, 1.0, 0.1788], ["C", 0.6667, 0.3333, 0.1788], ["C", 0.8333, 0.6667, 0.1788], ["C", 0.8333, 0.1667, 0.1788], ["Si", 1.0, 0.5, 0.2202], ["Si", 0.1667, 0.8333, 0.2202], ["Si", 0.0, 0.0, 0.2202], ["Si", 0.1667, 0.3333, 0.2202], ["Si", 0.3333, 0.6667, 0.2202], ["Si", 0.3333, 0.1667, 0.2202], ["Si", 0.5, 0.5, 0.2202], ["Si", 0.6667, 0.8333, 0.2202], ["Si", 0.5, 1.0, 0.2202], ["Si", 0.6667, 0.3333, 0.2202], ["Si", 0.8333, 0.6667, 0.2202], ["Si", 0.8333, 0.1667, 0.2202], ["C", 0.1667, 0.6667, 0.234], ["C", 0.3333, 0.0, 0.234], ["C", 0.1667, 0.1667, 0.234], ["C", 0.3333, 0.5, 0.234], ["C", 0.5, 0.8333, 0.234], ["C", 0.5, 0.3333, 0.234], ["C", 0.6667, 0.6667, 0.234], ["C", 0.8333, 0.0, 0.234], ["C", 0.6667, 0.1667, 0.234], ["C", 0.8333, 0.5, 0.234], ["C", 0.0, 0.8333, 0.234], ["C", 0.0, 0.3333, 0.234], ["H", 0.1667, 0.6667, 0.2574], ["H", 0.3333, 0.0, 0.2574], ["H", 0.1667, 0.1667, 0.2574], ["H", 0.3333, 0.5, 0.2574], ["H", 0.5, 0.8333, 0.2574], ["H", 0.5, 0.3333, 0.2574], ["H", 0.6667, 0.6667, 0.2574], ["H", 0.8333, 0.0, 0.2574], ["H", 0.6667, 0.1667, 0.2574], ["H", 0.8333, 0.5, 0.2574], ["H", 0.0, 0.8333, 0.2574], ["H", 0.0, 0.3333, 0.2574], ["Zr", 0.2731, 0.0046, 0.7846], ["O", 0.3279, 0.1582, 0.6368], ["O", 0.108, 0.888, 0.7501], ["Mg", 0.021, 0.0074, 0.827], ["O", 0.1442, 0.4697, 0.9107], ["Zr", 0.6993, 0.3526, 0.7666], ["O", 0.2187, 0.0253, 0.6936], ["O", 0.0704, 0.9278, 0.8612], ["Mg", 0.479, 0.8324, 0.9364], ["O", 0.3712, 0.8658, 0.6938], ["O", 0.4493, 0.1897, 0.898], ["O", 0.5252, 0.1983, 0.7919], ["Mg", 0.8357, 0.9963, 0.9405], ["O", 0.8381, 0.1592, 0.9657], ["Mg", 0.2211, 0.8477, 0.7213], ["O", 0.9814, 0.4854, 0.9648], ["Mg", 0.7417, 0.5874, 0.7194], ["O", 0.6664, 0.4977, 0.9134], ["Zr", 0.8987, 0.4576, 0.8413], ["O", 0.9269, 0.0309, 0.7502], ["Zr", 0.399, 0.2142, 0.7182], ["O", 0.6398, 0.9261, 0.7444], ["O", 0.541, 0.7271, 0.7918], ["O", 0.3354, 0.6633, 0.6345], ["O", 0.167, 0.8395, 0.6364], ["O", 0.3423, 0.6701, 0.9629], ["O", 0.0922, 0.8221, 0.8043], ["Mg", 0.1626, 0.1719, 0.6623], ["O", 0.6954, 0.3349, 0.8559], ["O", 0.4985, 0.4945, 0.6345], ["O", 0.577, 0.0367, 0.9159], ["O", 0.0647, 0.6784, 0.6975], ["O", 0.825, 0.1624, 0.6351], ["Zr", 0.2448, 0.1098, 0.8725], ["Mg", 0.5435, 0.0252, 0.7663], ["Mg", 0.995, 0.3314, 0.9425], ["O", 0.9529, 0.3176, 0.8529], ["O", 0.3644, 0.3505, 0.6867], ["O", 0.493, 0.509, 0.9632], ["Mg", 0.6772, 0.163, 0.9483], ["O", 0.6755, 0.8451, 0.634], ["Zr", 0.3499, 0.5242, 0.661], ["O", 0.9813, 0.6551, 0.9147], ["O", 0.8694, 0.7942, 0.6937], ["O", 0.5152, 0.1802, 0.6827], ["Mg", 0.1048, 0.2153, 0.7677], ["Zr", 0.0729, 0.295, 0.8841], ["O", 0.3069, 0.8294, 0.9134], ["Mg", 0.1623, 0.8295, 0.8434], ["Zr", 0.8486, 0.1303, 0.7236], ["Zr", 0.742, 0.8464, 0.7751], ["O", 0.981, 0.1624, 0.9165], ["O", 0.1429, 0.6418, 0.7535], ["Mg", 0.5139, 0.2322, 0.8333], ["Mg", 0.2775, 0.4176, 0.7228], ["O", 0.8383, 0.7072, 0.6338], ["O", 0.2061, 0.5022, 0.6932], ["Mg", 0.0297, 0.9712, 0.7188], ["Zr", 0.0, 0.8346, 0.9323], ["O", 0.5771, 0.3872, 0.7377], ["Mg", 0.5466, 0.375, 0.6605], ["Zr", 0.9846, 0.6878, 0.7698], ["O", 0.002, 0.0017, 0.964], ["Zr", 0.3409, 0.6535, 0.7786], ["Zr", 0.0353, 0.4899, 0.7175], ["Mg", 0.1721, 0.1742, 0.9407], ["O", 0.3951, 0.6327, 0.7379], ["O", 0.7313, 0.1977, 0.7534], ["Zr", 0.5099, 0.8079, 0.7088], ["O", 0.8008, 0.7022, 0.7594], ["O", 0.3354, 0.0409, 0.84], ["O", 0.1339, 0.2017, 0.852], ["O", 0.6686, 0.3278, 0.9656], ["O", 0.8155, 0.315, 0.9173], ["O", 0.0431, 0.3226, 0.7395], ["Mg", 0.6506, 0.6629, 0.9374], ["O", 0.8669, 0.5086, 0.7405], ["O", 0.2533, 0.2365, 0.7402], ["O", 0.1853, 0.1331, 0.7982], ["O", 0.8342, 0.6645, 0.964], ["O", 0.1767, 0.0161, 0.9152], ["O", 0.2711, 0.3014, 0.904], ["O", 0.0011, 0.012, 0.6362], ["O", 0.4785, 0.5975, 0.9084], ["O", 0.7389, 0.4979, 0.6816], ["O", 0.5105, 0.0171, 0.636], ["O", 0.6977, 0.0028, 0.6884], ["Zr", 0.8199, 0.4854, 0.936], ["O", 0.6675, 0.3222, 0.6345], ["Mg", 0.3201, 0.5043, 0.9389], ["Zr", 0.9246, 0.6354, 0.664], ["O", 0.4906, 0.0002, 0.9662], ["O", 0.4256, 0.3468, 0.8494], ["O", 0.8541, 0.4895, 0.7993], ["O", 0.6556, 0.8395, 0.9621], ["O", 0.3666, 0.8674, 0.7866], ["Zr", 0.4819, 0.4263, 0.8917], ["Mg", 0.2755, 0.3252, 0.8201], ["Mg", 0.6468, 0.2057, 0.8901], ["O", 0.0736, 0.6312, 0.8578], ["O", 0.826, 0.8314, 0.9195], ["O", 0.2428, 0.4476, 0.7935], ["O", 0.5355, 0.6772, 0.6841], ["O", 0.1662, 0.3348, 0.9637], ["O", 0.8414, 0.9418, 0.8092], ["Mg", 0.1482, 0.6488, 0.8992], ["O", 0.1868, 0.3404, 0.6367], ["O", 0.8597, 0.3023, 0.696], ["Zr", 0.7067, 0.1957, 0.6645], ["O", 0.3887, 0.0486, 0.744], ["Zr", 0.3353, 0.9861, 0.6618], ["Zr", 0.8263, 0.9134, 0.665], ["Zr", 0.3655, 0.0191, 0.9309], ["O", 0.9809, 0.5199, 0.6368], ["O", 0.9794, 0.0919, 0.6914], ["O", 0.1665, 0.8545, 0.9634], ["O", 0.3301, 0.1586, 0.9632]]}, "structure_after_r2scan": {"lattice_angstrom": [[9.228, 5.328, 0.0], [-9.228, 5.328, 0.0], [0.0, 0.0, 45.727]], "sites_fractional": [["Si", 0.9975, 0.5031, 0.6009], ["Si", 0.1663, 0.8329, 0.5996], ["Si", 0.0008, 0.0017, 0.5992], ["Si", 0.1702, 0.3349, 0.6004], ["Si", 0.3341, 0.667, 0.599], ["Si", 0.333, 0.1647, 0.6002], ["Si", 0.5018, 0.4995, 0.5986], ["Si", 0.6672, 0.8352, 0.5987], ["Si", 0.5043, 0.0022, 0.5992], ["Si", 0.6682, 0.3317, 0.5984], ["Si", 0.8328, 0.6738, 0.5986], ["Si", 0.8346, 0.1664, 0.5989], ["C", 0.1661, 0.6666, 0.5862], ["C", 0.3346, 0.9996, 0.5862], ["C", 0.1681, 0.1677, 0.5862], ["C", 0.3346, 0.5003, 0.5854], ["C", 0.5002, 0.8346, 0.5857], ["C", 0.4999, 0.3311, 0.5859], ["C", 0.6654, 0.6677, 0.585], ["C", 0.8352, 0.0012, 0.5851], ["C", 0.669, 0.1668, 0.5848], ["C", 0.8323, 0.5032, 0.586], ["C", 0.0025, 0.8363, 0.5854], ["C", 0.0022, 0.3364, 0.5873], ["Si", 0.1662, 0.6664, 0.5447], ["Si", 0.3335, 0.9998, 0.5446], ["Si", 0.167, 0.1669, 0.5446], ["Si", 0.3333, 0.4998, 0.5443], ["Si", 0.4999, 0.8336, 0.5443], ["Si", 0.4996, 0.3325, 0.5444], ["Si", 0.6662, 0.6666, 0.5441], ["Si", 0.8338, 0.0002, 0.5441], ["Si", 0.6669, 0.1663, 0.544], ["Si", 0.8331, 0.5007, 0.5445], ["Si", 0.0007, 0.834, 0.5442], ["Si", 0.0007, 0.3342, 0.545], ["C", 0.1667, 0.5, 0.5306], ["C", 0.3333, 0.8333, 0.5306], ["C", 0.1667, 1.0, 0.5306], ["C", 0.3333, 0.3333, 0.5306], ["C", 0.5, 0.6667, 0.5306], ["C", 0.5, 0.1667, 0.5306], ["C", 0.6667, 0.5, 0.5306], ["C", 0.8333, 0.8333, 0.5306], ["C", 0.6667, 1.0, 0.5306], ["C", 0.8333, 0.3333, 0.5306], ["C", 0.0, 0.6667, 0.5306], ["C", 0.0, 0.1667, 0.5306], ["Si", 0.1667, 0.5, 0.4892], ["Si", 0.3333, 0.8333, 0.4892], ["Si", 0.1667, 1.0, 0.4892], ["Si", 0.3333, 0.3333, 0.4892], ["Si", 0.5, 0.6667, 0.4892], ["Si", 0.5, 0.1667, 0.4892], ["Si", 0.6667, 0.5, 0.4892], ["Si", 0.8333, 0.8333, 0.4892], ["Si", 0.6667, 1.0, 0.4892], ["Si", 0.8333, 0.3333, 0.4892], ["Si", 0.0, 0.6667, 0.4892], ["Si", 0.0, 0.1667, 0.4892], ["C", 0.1667, 0.6667, 0.4754], ["C", 0.3333, 0.0, 0.4754], ["C", 0.1667, 0.1667, 0.4754], ["C", 0.3333, 0.5, 0.4754], ["C", 0.5, 0.8333, 0.4754], ["C", 0.5, 0.3333, 0.4754], ["C", 0.6667, 0.6667, 0.4754], ["C", 0.8333, 0.0, 0.4754], ["C", 0.6667, 0.1667, 0.4754], ["C", 0.8333, 0.5, 0.4754], ["C", 0.0, 0.8333, 0.4754], ["C", 0.0, 0.3333, 0.4754], ["Si", 0.1667, 0.6667, 0.4341], ["Si", 0.3333, 0.0, 0.4341], ["Si", 0.1667, 0.1667, 0.4341], ["Si", 0.3333, 0.5, 0.4341], ["Si", 0.5, 0.8333, 0.4341], ["Si", 0.5, 0.3333, 0.4341], ["Si", 0.6667, 0.6667, 0.4341], ["Si", 0.8333, 0.0, 0.4341], ["Si", 0.6667, 0.1667, 0.4341], ["Si", 0.8333, 0.5, 0.4341], ["Si", 0.0, 0.8333, 0.4341], ["Si", 0.0, 0.3333, 0.4341], ["C", 1.0, 0.5, 0.4205], ["C", 0.1667, 0.8333, 0.4205], ["C", 0.0, 0.0, 0.4205], ["C", 0.1667, 0.3333, 0.4205], ["C", 0.3333, 0.6667, 0.4205], ["C", 0.3333, 0.1667, 0.4205], ["C", 0.5, 0.5, 0.4205], ["C", 0.6667, 0.8333, 0.4205], ["C", 0.5, 1.0, 0.4205], ["C", 0.6667, 0.3333, 0.4205], ["C", 0.8333, 0.6667, 0.4205], ["C", 0.8333, 0.1667, 0.4205], ["Si", 1.0, 0.5, 0.379], ["Si", 0.1667, 0.8333, 0.379], ["Si", 0.0, 0.0, 0.379], ["Si", 0.1667, 0.3333, 0.379], ["Si", 0.3333, 0.6667, 0.379], ["Si", 0.3333, 0.1667, 0.379], ["Si", 0.5, 0.5, 0.379], ["Si", 0.6667, 0.8333, 0.379], ["Si", 0.5, 1.0, 0.379], ["Si", 0.6667, 0.3333, 0.379], ["Si", 0.8333, 0.6667, 0.379], ["Si", 0.8333, 0.1667, 0.379], ["C", 0.1667, 0.6667, 0.3653], ["C", 0.3333, 0.0, 0.3653], ["C", 0.1667, 0.1667, 0.3653], ["C", 0.3333, 0.5, 0.3653], ["C", 0.5, 0.8333, 0.3653], ["C", 0.5, 0.3333, 0.3653], ["C", 0.6667, 0.6667, 0.3653], ["C", 0.8333, 0.0, 0.3653], ["C", 0.6667, 0.1667, 0.3653], ["C", 0.8333, 0.5, 0.3653], ["C", 0.0, 0.8333, 0.3653], ["C", 0.0, 0.3333, 0.3653], ["H", 0.1667, 0.6667, 0.3419], ["H", 0.3333, 0.0, 0.3419], ["H", 0.1667, 0.1667, 0.3419], ["H", 0.3333, 0.5, 0.3419], ["H", 0.5, 0.8333, 0.3419], ["H", 0.5, 0.3333, 0.3419], ["H", 0.6667, 0.6667, 0.3419], ["H", 0.8333, 0.0, 0.3419], ["H", 0.6667, 0.1667, 0.3419], ["H", 0.8333, 0.5, 0.3419], ["H", 0.0, 0.8333, 0.3419], ["H", 0.0, 0.3333, 0.3419], ["Si", 0.9975, 0.4981, 0.0002], ["Si", 0.1663, 0.8352, 0.999], ["Si", 0.9999, 0.9984, 0.0002], ["Si", 0.1673, 0.3331, 0.0001], ["Si", 0.3325, 0.6657, 0.9985], ["Si", 0.3336, 0.165, 0.9991], ["Si", 0.4974, 0.4992, 0.9985], ["Si", 0.662, 0.8321, 0.9988], ["Si", 0.4948, 0.9969, 0.0023], ["Si", 0.6643, 0.3319, 0.0013], ["Si", 0.8318, 0.6655, 0.0005], ["Si", 0.8346, 0.1636, 0.0017], ["C", 0.1657, 0.6667, 0.0124], ["C", 0.3307, 0.9995, 0.0144], ["C", 0.1666, 0.1658, 0.0132], ["C", 0.3321, 0.4996, 0.0134], ["C", 0.4977, 0.8313, 0.0138], ["C", 0.498, 0.3329, 0.0132], ["C", 0.6649, 0.6666, 0.0127], ["C", 0.8316, 0.9959, 0.0136], ["C", 0.666, 0.1646, 0.0141], ["C", 0.8318, 0.4994, 0.0141], ["C", 0.9988, 0.8319, 0.0135], ["C", 0.0002, 0.3325, 0.014], ["Si", 0.1667, 0.6669, 0.0544], ["Si", 0.3324, 0.9998, 0.0552], ["Si", 0.167, 0.1666, 0.0548], ["Si", 0.3331, 0.5, 0.0547], ["Si", 0.4995, 0.8323, 0.055], ["Si", 0.4992, 0.3333, 0.0547], ["Si", 0.6661, 0.6667, 0.0545], ["Si", 0.8327, 0.9985, 0.0551], ["Si", 0.6666, 0.1663, 0.0554], ["Si", 0.8331, 0.5001, 0.0552], ["Si", 0.9998, 0.833, 0.0549], ["Si", 0.0005, 0.3334, 0.0552], ["C", 0.1667, 0.5, 0.0687], ["C", 0.3333, 0.8333, 0.0687], ["C", 0.1667, 1.0, 0.0687], ["C", 0.3333, 0.3333, 0.0687], ["C", 0.5, 0.6667, 0.0687], ["C", 0.5, 0.1667, 0.0687], ["C", 0.6667, 0.5, 0.0687], ["C", 0.8333, 0.8333, 0.0687], ["C", 0.6667, 1.0, 0.0687], ["C", 0.8333, 0.3333, 0.0687], ["C", 0.0, 0.6667, 0.0687], ["C", 0.0, 0.1667, 0.0687], ["Si", 0.1667, 0.5, 0.1101], ["Si", 0.3333, 0.8333, 0.1101], ["Si", 0.1667, 1.0, 0.1101], ["Si", 0.3333, 0.3333, 0.1101], ["Si", 0.5, 0.6667, 0.1101], ["Si", 0.5, 0.1667, 0.1101], ["Si", 0.6667, 0.5, 0.1101], ["Si", 0.8333, 0.8333, 0.1101], ["Si", 0.6667, 1.0, 0.1101], ["Si", 0.8333, 0.3333, 0.1101], ["Si", 0.0, 0.6667, 0.1101], ["Si", 0.0, 0.1667, 0.1101], ["C", 0.1667, 0.6667, 0.1239], ["C", 0.3333, 0.0, 0.1239], ["C", 0.1667, 0.1667, 0.1239], ["C", 0.3333, 0.5, 0.1239], ["C", 0.5, 0.8333, 0.1239], ["C", 0.5, 0.3333, 0.1239], ["C", 0.6667, 0.6667, 0.1239], ["C", 0.8333, 0.0, 0.1239], ["C", 0.6667, 0.1667, 0.1239], ["C", 0.8333, 0.5, 0.1239], ["C", 0.0, 0.8333, 0.1239], ["C", 0.0, 0.3333, 0.1239], ["Si", 0.1667, 0.6667, 0.1652], ["Si", 0.3333, 0.0, 0.1652], ["Si", 0.1667, 0.1667, 0.1652], ["Si", 0.3333, 0.5, 0.1652], ["Si", 0.5, 0.8333, 0.1652], ["Si", 0.5, 0.3333, 0.1652], ["Si", 0.6667, 0.6667, 0.1652], ["Si", 0.8333, 0.0, 0.1652], ["Si", 0.6667, 0.1667, 0.1652], ["Si", 0.8333, 0.5, 0.1652], ["Si", 0.0, 0.8333, 0.1652], ["Si", 0.0, 0.3333, 0.1652], ["C", 1.0, 0.5, 0.1788], ["C", 0.1667, 0.8333, 0.1788], ["C", 0.0, 0.0, 0.1788], ["C", 0.1667, 0.3333, 0.1788], ["C", 0.3333, 0.6667, 0.1788], ["C", 0.3333, 0.1667, 0.1788], ["C", 0.5, 0.5, 0.1788], ["C", 0.6667, 0.8333, 0.1788], ["C", 0.5, 1.0, 0.1788], ["C", 0.6667, 0.3333, 0.1788], ["C", 0.8333, 0.6667, 0.1788], ["C", 0.8333, 0.1667, 0.1788], ["Si", 1.0, 0.5, 0.2202], ["Si", 0.1667, 0.8333, 0.2202], ["Si", 0.0, 0.0, 0.2202], ["Si", 0.1667, 0.3333, 0.2202], ["Si", 0.3333, 0.6667, 0.2202], ["Si", 0.3333, 0.1667, 0.2202], ["Si", 0.5, 0.5, 0.2202], ["Si", 0.6667, 0.8333, 0.2202], ["Si", 0.5, 1.0, 0.2202], ["Si", 0.6667, 0.3333, 0.2202], ["Si", 0.8333, 0.6667, 0.2202], ["Si", 0.8333, 0.1667, 0.2202], ["C", 0.1667, 0.6667, 0.234], ["C", 0.3333, 0.0, 0.234], ["C", 0.1667, 0.1667, 0.234], ["C", 0.3333, 0.5, 0.234], ["C", 0.5, 0.8333, 0.234], ["C", 0.5, 0.3333, 0.234], ["C", 0.6667, 0.6667, 0.234], ["C", 0.8333, 0.0, 0.234], ["C", 0.6667, 0.1667, 0.234], ["C", 0.8333, 0.5, 0.234], ["C", 0.0, 0.8333, 0.234], ["C", 0.0, 0.3333, 0.234], ["H", 0.1667, 0.6667, 0.2574], ["H", 0.3333, 0.0, 0.2574], ["H", 0.1667, 0.1667, 0.2574], ["H", 0.3333, 0.5, 0.2574], ["H", 0.5, 0.8333, 0.2574], ["H", 0.5, 0.3333, 0.2574], ["H", 0.6667, 0.6667, 0.2574], ["H", 0.8333, 0.0, 0.2574], ["H", 0.6667, 0.1667, 0.2574], ["H", 0.8333, 0.5, 0.2574], ["H", 0.0, 0.8333, 0.2574], ["H", 0.0, 0.3333, 0.2574], ["Zr", 0.279, 0.9943, 0.7847], ["O", 0.3279, 0.153, 0.6367], ["O", 0.1124, 0.8784, 0.7501], ["Mg", 0.0236, 0.0059, 0.8275], ["O", 0.1462, 0.465, 0.9108], ["Zr", 0.7064, 0.343, 0.7672], ["O", 0.2224, 0.0167, 0.6938], ["O", 0.074, 0.9228, 0.8608], ["Mg", 0.481, 0.8312, 0.9372], ["O", 0.3751, 0.8584, 0.6932], ["O", 0.451, 0.1855, 0.8985], ["O", 0.5294, 0.1878, 0.7917], ["Mg", 0.835, 0.9934, 0.9404], ["O", 0.8385, 0.1571, 0.9656], ["Mg", 0.2251, 0.8355, 0.7214], ["O", 0.9823, 0.4824, 0.9646], ["Mg", 0.7465, 0.572, 0.7199], ["O", 0.6681, 0.4947, 0.9131], ["Zr", 0.9025, 0.4504, 0.8419], ["O", 0.9323, 0.02, 0.7491], ["Zr", 0.4032, 0.2046, 0.7182], ["O", 0.6469, 0.9183, 0.7438], ["O", 0.5494, 0.7174, 0.791], ["O", 0.336, 0.6593, 0.6346], ["O", 0.1675, 0.8354, 0.6361], ["O", 0.3427, 0.6685, 0.9629], ["O", 0.1041, 0.8091, 0.8041], ["Mg", 0.1639, 0.1666, 0.6618], ["O", 0.6982, 0.3235, 0.8555], ["O", 0.5002, 0.4902, 0.6344], ["O", 0.5795, 0.0324, 0.9161], ["O", 0.0672, 0.668, 0.6972], ["O", 0.8267, 0.1627, 0.6347], ["Zr", 0.2484, 0.1043, 0.8725], ["Mg", 0.5508, 0.0176, 0.7661], ["Mg", 0.9954, 0.3285, 0.9424], ["O", 0.9602, 0.3123, 0.8522], ["O", 0.3674, 0.3431, 0.6866], ["O", 0.494, 0.507, 0.9631], ["Mg", 0.6774, 0.161, 0.9485], ["O", 0.6765, 0.8438, 0.6339], ["Zr", 0.3518, 0.5196, 0.6605], ["O", 0.9815, 0.6525, 0.9149], ["O", 0.8744, 0.7838, 0.693], ["O", 0.5167, 0.1735, 0.6823], ["Mg", 0.1073, 0.2, 0.7668], ["Zr", 0.0777, 0.291, 0.8843], ["O", 0.307, 0.8273, 0.9135], ["Mg", 0.1654, 0.822, 0.844], ["Zr", 0.8534, 0.1208, 0.7228], ["Zr", 0.7489, 0.837, 0.7742], ["O", 0.9808, 0.1584, 0.9162], ["O", 0.1505, 0.636, 0.7525], ["Mg", 0.5173, 0.2246, 0.8331], ["Mg", 0.2823, 0.4099, 0.7227], ["O", 0.8384, 0.7031, 0.6341], ["O", 0.211, 0.4954, 0.6932], ["Mg", 0.0319, 0.9572, 0.718], ["Zr", 0.9993, 0.8314, 0.9325], ["O", 0.5839, 0.375, 0.7378], ["Mg", 0.5449, 0.367, 0.6602], ["Zr", 0.9917, 0.6778, 0.7697], ["O", 0.0012, 0.9988, 0.9639], ["Zr", 0.349, 0.6476, 0.7784], ["Zr", 0.0388, 0.4795, 0.7171], ["Mg", 0.1718, 0.1703, 0.941], ["O", 0.4018, 0.6271, 0.7375], ["O", 0.7399, 0.1896, 0.7537], ["Zr", 0.5154, 0.8023, 0.7082], ["O", 0.8073, 0.6919, 0.7591], ["O", 0.3398, 0.0346, 0.8404], ["O", 0.1367, 0.1951, 0.8518], ["O", 0.6684, 0.3258, 0.9655], ["O", 0.8158, 0.3129, 0.9173], ["O", 0.0497, 0.3125, 0.7386], ["Mg", 0.6509, 0.6589, 0.9372], ["O", 0.8728, 0.498, 0.7406], ["O", 0.2627, 0.2323, 0.7406], ["O", 0.1889, 0.123, 0.798], ["O", 0.8334, 0.6621, 0.9639], ["O", 0.1762, 0.0119, 0.9151], ["O", 0.271, 0.294, 0.9036], ["O", 0.0008, 0.0081, 0.6356], ["O", 0.4771, 0.5906, 0.9081], ["O", 0.7423, 0.486, 0.6814], ["O", 0.5112, 0.0134, 0.6356], ["O", 0.7016, 0.9961, 0.688], ["Zr", 0.8202, 0.4827, 0.9362], ["O", 0.6668, 0.3177, 0.6342], ["Mg", 0.322, 0.5024, 0.9395], ["Zr", 0.9268, 0.6295, 0.6639], ["O", 0.4904, 0.9982, 0.9662], ["O", 0.4276, 0.3389, 0.8494], ["O", 0.8623, 0.482, 0.7995], ["O", 0.6562, 0.8371, 0.9622], ["O", 0.3763, 0.8608, 0.7865], ["Zr", 0.4828, 0.4206, 0.8917], ["Mg", 0.2779, 0.3166, 0.8199], ["Mg", 0.6478, 0.1994, 0.8903], ["O", 0.0758, 0.6238, 0.8587], ["O", 0.8263, 0.8286, 0.9191], ["O", 0.2495, 0.4434, 0.7937], ["O", 0.5403, 0.6718, 0.6834], ["O", 0.1664, 0.332, 0.9637], ["O", 0.847, 0.936, 0.8081], ["Mg", 0.1484, 0.6438, 0.9003], ["O", 0.1885, 0.3369, 0.6365], ["O", 0.864, 0.2938, 0.6959], ["Zr", 0.7099, 0.1934, 0.6641], ["O", 0.393, 0.0379, 0.7438], ["Zr", 0.3364, 0.9783, 0.6615], ["Zr", 0.8279, 0.9019, 0.6642], ["Zr", 0.3648, 0.0154, 0.9315], ["O", 0.9819, 0.5158, 0.6363], ["O", 0.9818, 0.0805, 0.6908], ["O", 0.1671, 0.8531, 0.9634], ["O", 0.3301, 0.1572, 0.9632]]}, "definitions": "The barrier for holes is the channel's valence edge less the insulator's, and that for electrons is the insulator's conduction edge less the channel's. By our own rule, the glass's valence edge passes over one filled level for every 20 anions, which in oxides usually puts it 0.2 to 0.7 eV under the highest, and with nitrogen can put it further. Its conduction edge passes over up to as many empty levels that are spread over fewer than ten atoms.", "notes_on_the_results": {"known_limit": "Against 12 measured cases on GaN and SiC, ten of this method's conduction edges were within about 0.8 eV, as often high as low. MgO's was about 3 eV too low, and that of an oxide of Al and Ti 1.5 eV too high. So a change in the barrier for electrons between insulators was no better than predicting none. "}, "run_times": ["r²SCAN and HSE06 on the channel's crystal (8 atoms): 8 s on 16 vCPUs (Intel Xeon).", "melt, quench and vibrations of the glass with PET-MAD, 6 runs (110 atoms): 1,913 to 2,056 s each on 4 vCPUs (AMD EPYC).", "r²SCAN relaxation of the glass in the DFT code, 6 runs (110 atoms): 125 to 583 s each on 16 vCPUs (AMD EPYC).", "levels of the glass in the DFT code, once with HSE06 and twice with dielectric-dependent PBE0, 6 runs (110 atoms): 225 to 669 s each on 16 vCPUs (AMD EPYC).", "melt and quench of the insulator on the channel with PET-MAD, 10 runs (285 atoms): 1,089 to 1,690 s each on 16 vCPUs (AMD EPYC, Intel Xeon).", "r²SCAN relaxation of the stack in the DFT code, 10 runs (381 atoms): 170 to 395 s each on 16 vCPUs (AMD EPYC, Intel Xeon)."]}